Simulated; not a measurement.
{"formula": "YVF6", "space_group": "Fm-3m", "property": "band gap", "method": {"name": "HSE06, without phonons or spin–orbit coupling", "program": "dft", "known_error": "In our tests on 44 magnetic insulators of 3d metals, HSE06 missed the measured gap, mostly an edge of absorption, by 0.7 eV on average, and was usually too wide."}, "notes": ["The least direct gap is taken within one spin.", "Excitations within a partly filled d shell can absorb light far below this gap.", "The remaining notes are on the crystal's structure and ground state.", "r²SCAN+U can choose the wrong magnetic order, or give one to a crystal that really has none."], "caution": "The crystal's structure or ground state is in some doubt; see the notes after the results.", "structure": {"cell": {"a": 8.222}, "sites": [["Y", "4a", 0, 0, 0], ["V", "4b", 0.5, 0.5, 0.5], ["F", "24e", 0.2641, 0, 0]], "relaxed_in": "r²SCAN+U (U = 1 eV on V)", "starting_structure": "a calculated one from the Open Quantum Materials Database"}, "values": {"band_gap_eV": 3.53, "gap_type": "indirect", "valence_top_at": "X", "conduction_bottom_at": "Γ", "least_direct_gap_eV": 3.72, "least_direct_gap_at": "X", "sizes_of_the_largest_moments_within_atomic_spheres_μB": {"V": 1.55}}, "ground_state": {"method": "r²SCAN+U", "program": "dft", "energy_above_hull_meV_per_atom": 53, "band_gap_eV": 1.71, "magnetic_order": "ferromagnetic", "kind_of_order_is_decided_in_this_method": false}, "notes_on_the_results": {"notes": ["Both edges belong to the majority spin.", "The remaining notes are on the crystal's structure and ground state.", "The magnetic order is undecided, since the lowest states are too close to rank with confidence.", "The gap depends on the order: in r²SCAN+U and on the same k-points, another state, with opposed spins and no net moment, has a gap that is 0.12 eV wider."]}, "run_times": {"this_property": ["HSE06 single point (8 atoms, 4×4×4 k-mesh, spin-polarised): 42 s on 16 vCPUs (AMD EPYC)."]}}